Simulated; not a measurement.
{"series": "Fe adatoms on metals' bcc (100) faces", "what_changes": "the substrate's metal", "about": "These values are gathered from the members' own records, and the series may have further members that aren't given here. A pair of members is compared in the methods that have both. The methods disagree on it if two put it in opposite orders, each by more than any stated margin, and it's otherwise too close to tell if one is within that margin. Signs are counted likewise. A percentage is null where the mean size is within the margin. Agreement between methods doesn't show that they're right.", "quantities": [{"quantity": "barrier for exchange with a surface atom, in eV", "methods_and_checks": ["Plane-wave PAW in the DFT code. Sites and paths were searched on a learned potential that was corrected to each member's first method, and were converged in every semilocal one, while any hybrid's values are single points. In an exchange the adatom takes a surface atom's place, and that atom becomes the adatom. On flat faces, mostly of metals, r²SCAN+rVV10's barriers have a median error of 26% against 87 measurements, which misses our mark of 20%."], "members": [{"member": "Fe(100)", "note": "Its own record lists a doubt.", "RPBE": 1.25, "r²SCAN+rVV10": 1.439}, {"member": "Nb(100)", "note": "Its own record lists a doubt.", "RPBE": 1.582}, {"member": "Mo(100)", "note": "Its own record lists a doubt.", "PBEsol": 1.09, "r²SCAN+rVV10": 1.302, "RPBE": 1.131}, {"member": "W(100)", "note": "Its own record lists a doubt.", "RPBE": 1.682}], "agreement": {"margin": 0.02, "r²SCAN+rVV10 against RPBE": {"on_each_member's_sign": {"agree": 2, "disagree": 0}, "on_each_pair's_order": {"agree": 1, "disagree": 0}, "mean_difference": 0.18, "mean_absolute_difference_as_percent_of_the_mean_size": 15.1, "mean_absolute_difference_in_changes_between_members_as_percent_of_their_mean_size": 15.1}}}, {"quantity": "adsorption energy, in eV", "methods_and_checks": ["Plane-wave PAW in the DFT code. Sites and paths were searched on a learned potential that was corrected to each member's first method, and were converged in every semilocal one, while any hybrid's values are single points. An adsorption energy is from the clean slab and the free atom, and is negative where the atom binds. Against 26 measured adsorption energies of metal atoms, nearly all on metals, r²SCAN+rVV10's median error is 26% (0.53 eV; always guessing the measured median gives 15%), and it binds too strongly in 21. That misses our mark of 10%."], "members": [{"member": "Fe(100)", "note": "Its own record lists a doubt.", "RPBE": -3.78, "r²SCAN+rVV10": -4.039}, {"member": "Nb(100)", "note": "Its own record lists a doubt.", "r²SCAN+rVV10": -4.672, "PBEsol": -5.755, "RPBE": -4.392}, {"member": "Mo(100)", "note": "Its own record lists a doubt.", "PBEsol": -5.41, "r²SCAN+rVV10": -4.559, "RPBE": -4.081}, {"member": "Ta(100)", "note": "Its own record lists a doubt.", "r²SCAN+rVV10": -4.73, "PBEsol": -5.843, "RPBE": -4.465}, {"member": "W(100)", "note": "Its own record lists a doubt.", "r²SCAN+rVV10": -4.926, "PBEsol": -5.651, "RPBE": -4.353}], "agreement": {"margin": 0.02, "all methods": {"on_each_member's_sign": {"agree": 5, "disagree": 0}, "on_each_pair's_order": {"agree": 8, "disagree": 2}}, "r²SCAN+rVV10 against RPBE": {"on_each_member's_sign": {"agree": 5, "disagree": 0}, "on_each_pair's_order": {"agree": 8, "disagree": 2}, "mean_difference": -0.371, "mean_absolute_difference_as_percent_of_the_mean_size": 8.8, "mean_absolute_difference_in_changes_between_members_as_percent_of_their_mean_size": 50.0}, "PBEsol against RPBE": {"on_each_member's_sign": {"agree": 4, "disagree": 0}, "on_each_pair's_order": {"agree": 6, "disagree": 0}, "mean_difference": -1.34, "mean_absolute_difference_as_percent_of_the_mean_size": 31.0, "mean_absolute_difference_in_changes_between_members_as_percent_of_their_mean_size": 23.0}}}, {"quantity": "barrier for hopping, in the easiest direction, in eV", "methods_and_checks": ["Plane-wave PAW in the DFT code. Sites and paths were searched on a learned potential that was corrected to each member's first method, and were converged in every semilocal one, while any hybrid's values are single points. A barrier for hopping is the highest saddle on the lowest route that was found from the adatom's lowest site to a copy of it, less that site's energy. On flat faces, mostly of metals, r²SCAN+rVV10's barriers have a median error of 26% against 87 measurements, which misses our mark of 20%."], "members": [{"member": "Nb(100)", "note": "Its own record lists a doubt.", "r²SCAN+rVV10": 1.092, "PBEsol": 1.056, "RPBE": 1.061}, {"member": "Mo(100)", "note": "Its own record lists a doubt.", "PBEsol": 0.969, "r²SCAN+rVV10": 0.983, "RPBE": 0.963}, {"member": "Ta(100)", "note": "Its own record lists a doubt.", "r²SCAN+rVV10": 1.269, "PBEsol": 1.255, "RPBE": 1.229}, {"member": "W(100)", "note": "Its own record lists a doubt.", "r²SCAN+rVV10": 1.187, "PBEsol": 1.28, "RPBE": 1.082}], "agreement": {"margin": 0.02, "all methods": {"on_each_member's_sign": {"agree": 4, "disagree": 0}, "on_each_pair's_order": {"agree": 5, "disagree": 1}}, "PBEsol against r²SCAN+rVV10": {"on_each_member's_sign": {"agree": 4, "disagree": 0}, "on_each_pair's_order": {"agree": 5, "disagree": 1}, "mean_difference": 0.00725, "mean_absolute_difference_as_percent_of_the_mean_size": 3.5, "mean_absolute_difference_in_changes_between_members_as_percent_of_their_mean_size": 40.6}, "RPBE against r²SCAN+rVV10": {"on_each_member's_sign": {"agree": 4, "disagree": 0}, "on_each_pair's_order": {"agree": 6, "disagree": 0}, "mean_difference": -0.049, "mean_absolute_difference_as_percent_of_the_mean_size": 4.3, "mean_absolute_difference_in_changes_between_members_as_percent_of_their_mean_size": 27.7}}}, {"quantity": "barrier for hopping, in any other direction, in eV", "methods_and_checks": ["Plane-wave PAW in the DFT code. Sites and paths were searched on a learned potential that was corrected to each member's first method, and were converged in every semilocal one, while any hybrid's values are single points. A barrier for hopping is the highest saddle on the lowest route that was found from the adatom's lowest site to a copy of it, less that site's energy. On flat faces, mostly of metals, r²SCAN+rVV10's barriers have a median error of 26% against 87 measurements, which misses our mark of 20%."], "members": [{"member": "Mo(100)", "note": "Its own record lists a doubt.", "PBEsol": 1.328, "r²SCAN+rVV10": 0.983, "RPBE": 1.043}, {"member": "W(100)", "note": "Its own record lists a doubt.", "r²SCAN+rVV10": 1.236, "PBEsol": 1.429, "RPBE": 1.082}], "agreement": {"margin": 0.02, "all methods": {"on_each_member's_sign": {"agree": 2, "disagree": 0}, "on_each_pair's_order": {"agree": 1, "disagree": 0}}, "r²SCAN+rVV10 against PBEsol": {"on_each_member's_sign": {"agree": 2, "disagree": 0}, "on_each_pair's_order": {"agree": 1, "disagree": 0}, "mean_difference": -0.269, "mean_absolute_difference_as_percent_of_the_mean_size": 19.5, "mean_absolute_difference_in_changes_between_members_as_percent_of_their_mean_size": 150.5}, "RPBE against PBEsol": {"on_each_member's_sign": {"agree": 2, "disagree": 0}, "on_each_pair's_order": {"agree": 1, "disagree": 0}, "mean_difference": -0.316, "mean_absolute_difference_as_percent_of_the_mean_size": 22.9, "mean_absolute_difference_in_changes_between_members_as_percent_of_their_mean_size": 61.4}}}]}